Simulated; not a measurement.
{"formula": "La2Pt3Ge4Si", "space_group": "P-4m2", "property": "band gap", "method": {"name": "HSE06, without phonons or spin–orbit coupling", "program": "dft", "known_error": "In our tests HSE06 closed several narrow gaps, of up to 0.3 eV, and an optical one of 0.75 eV. A zero can also be false where the real crystal has a lower symmetry."}, "values": {"band_gap_eV": 0.0, "band_gap_with_spin_orbit_eV": null}, "structure": {"cell": {"a": 4.418, "c": 9.997}, "sites": [["La", "2g", 0, 0.5, 0.2514], ["Pt", "1a", 0, 0, 0], ["Pt", "2g", 0, 0.5, 0.6214], ["Ge", "1c", 0.5, 0.5, 0.5], ["Ge", "1d", 0, 0, 0.5], ["Ge", "2g", 0, 0.5, 0.8686], ["Si", "1b", 0.5, 0.5, 0]], "relaxed_in": "r²SCAN", "starting_structure": "a calculated one from the Alexandria database"}, "ground_state": {"method": "r²SCAN", "program": "dft", "energy_above_hull_meV_per_atom": 74, "band_gap_eV": 0.0, "band_gap_with_spin_orbit_eV": 0.0, "magnetic_order": "none"}, "notes_on_the_results": {"notes": ["HSE06 with spin–orbit coupling wasn't run, since so plain a metal would have no gap with it either."]}, "run_times": {"this_property": ["HSE06 single point with band energies (10 atoms, 72 k-points, bands at 5 k-points): 31 s on 16 vCPUs (AMD EPYC)."]}}